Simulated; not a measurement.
{"material": "amorphous Si₉₅Ba₅ oxide", "family": "silicate glasses and oxynitrides", "design": {"base": "Si", "second": "Ba", "second_percent": 5, "third": null, "third_percent": 0, "fourth": null, "fourth_percent": 0, "nitrogen": 0}, "nominal_atomic_percent": {"Ba": 1.69, "O": 66.1, "Si": 32.2}, "method": "One cell of this glass, which learned potentials quenched from the melt and DFT then relaxed. One cell's values scatter about the glass's. Springs kept the hot anions from pairing. So fast a quench leaves more disorder than a real glass has, and the composition may really crystallise or unmix. VASP then calculated the cells in r²SCAN+rVV10 at one k-point, without spin. A cell counts as relaxed if no force is over 0.15 eV/Å. A learned potential proposes how the ions follow a strain or a field, and directions in which it slides are pinned. That can leave one cell's modulus a fifth too high. The moduli are Voigt's averages, an upper bound. Neighbours are counted within 1.32 times the cation's usual distance to its three nearest anions, and their means are over the cations. The mean bond length averages each kind of bond's median. The formation energy is from the elements' crystals and molecules, whose runs had their own cutoff and k-meshes, with no correction. The electrons' responses are plain r²SCAN's. The spectrum is of independent electrons on a finer mesh, with the empty bands raised by HSE06's shift. Tauc's line is fitted where α is 30,000 to 200,000 per cm, and no gap is given where it ends well below the cells' lowest transitions. The index is at 633 nm, from ε∞ in a finite field, with that spectrum's dispersion.", "check_against_measurements": {"summary": "Against measurements on dense films and bulk glasses of oxides and oxynitrides, this method's mean error, and its root-mean-square error in a change, were: density 1% low and 5% (45 cases); Young's modulus 18% low and 21% (29 cases); index 1% high and 3% (34 cases); dielectric constant κ 3% low and 37% (76 cases); Tauc gap 13% low and 23% (31 cases, and 1 with no value). Over amorphous materials of all sorts, they were 1% high and 2% for 50 bond lengths, and 1% high and 13% for 53 coordination numbers. No formation energy or thermal conductivity was compared.", "properties": {"density": {"bar": "met", "least_change_taken_as_resolved": "12%"}, "Young's modulus": {"bar": "missed, with an error in a change of 21% (23% among films), against a bar of 11% and 64% for predicting no change", "least_change_taken_as_resolved": "26%"}, "refractive index": {"bar": "missed, with an error in a change of 4.1% among films, against a bar of 3.5% and 19% for predicting no change", "least_change_taken_as_resolved": "7%"}, "dielectric constant κ": {"bar": "missed, with an error in a change of 37% (45% among films), against a bar of 15% and 90% for predicting no change", "least_change_taken_as_resolved": "45%"}, "Tauc gap": {"bar": "missed, with an error in a change of 23%, against a bar of 9% and 39% for predicting no change", "least_change_taken_as_resolved": "26%"}, "mean bond length": {"bar": "missed, with an error in a change of 2.7% among films, against a bar of 2% and 22% for predicting no change", "least_change_taken_as_resolved": "4%"}, "mean coordination number": {"bar": "missed, with an error in a change of 13% (15% among films), against a bar of 10% and 69% for predicting no change", "least_change_taken_as_resolved": "17%"}}}, "atoms_in_the_cell": {"Ba": 2, "O": 66, "Si": 32}, "density_g_per_cm3": 2.576, "youngs_modulus_gpa": 75.715, "mean_coordination": 4.206, "mean_bond_length_angstrom": 1.753, "formation_energy_ev_per_atom": -2.996, "static_dielectric_constant": 4.807, "refractive_index": 1.513, "tauc_gap_ev": 6.77, "bulk_modulus_gpa": 43.248, "shear_modulus_gpa": 31.334, "electronic_dielectric_constant": 2.261, "hse06_gap_between_levels_at_gamma_ev": 5.382, "failures": [], "structure_from_the_learned_potential": {"cubic_cell_side_angstrom": 11.315, "positions_angstrom": {"Ba": [[2.408, 3.358, 8.048], [7.514, 10.561, 5.545]], "O": [[5.803, 7.358, 11.045], [1.947, 10.226, 0.2], [7.556, 8.049, 6.699], [3.048, 6.387, 6.359], [5.567, 10.434, 8.544], [1.452, 2.236, 5.393], [11.194, 8.339, 0.784], [0.144, 8.836, 3.257], [5.937, 3.048, 8.266], [10.209, 1.402, 1.792], [5.621, 1.484, 4.036], [9.12, 1.981, 10.819], [3.749, 9.163, 9.999], [9.807, 8.089, 7.866], [2.601, 5.296, 2.142], [7.743, 5.823, 2.03], [8.072, 10.42, 9.39], [10.233, 3.768, 5.888], [9.874, 4.478, 10.98], [4.212, 4.037, 6.446], [4.888, 2.929, 10.66], [0.922, 10.95, 4.569], [1.8, 11.131, 8.973], [5.349, 5.324, 9.501], [3.939, 0.332, 10.85], [6.887, 9.656, 0.189], [4.465, 9.4, 1.075], [1.225, 4.34, 10.144], [0.47, 7.11, 6.496], [11.035, 6.624, 10.048], [2.511, 0.253, 6.468], [7.276, 0.917, 7.865], [1.562, 6.516, 4.217], [5.669, 6.323, 6.122], [1.182, 4.581, 5.965], [0.752, 9.601, 7.211], [6.48, 8.102, 2.202], [3.711, 3.146, 3.062], [9.202, 10.78, 0.436], [9.091, 8.36, 10.656], [3.357, 9.406, 7.503], [7.792, 3.435, 1.259], [10.28, 9.221, 5.535], [7.483, 7.045, 4.344], [0.092, 9.335, 9.819], [7.409, 3.943, 10.183], [7.112, 2.41, 5.844], [5.324, 4.762, 1.788], [9.787, 10.946, 3.73], [7.576, 6.818, 9.03], [4.925, 1.386, 1.585], [8.154, 1.504, 3.607], [4.297, 5.481, 4.143], [0.009, 6.284, 2.234], [9.166, 7.916, 2.483], [5.796, 8.953, 5.124], [10.665, 2.112, 4.243], [3.136, 0.775, 3.805], [10.685, 4.573, 8.423], [5.244, 7.773, 8.482], [8.548, 3.276, 7.801], [6.388, 0.89, 10.461], [8.856, 5.768, 6.977], [6.88, 3.85, 3.643], [0.032, 0.557, 10.782], [0.61, 4.122, 3.538]], "Si": [[7.21, 2.497, 7.44], [1.999, 0.77, 4.996], [11.119, 4.967, 9.972], [3.991, 4.713, 2.772], [6.467, 7.584, 5.522], [9.627, 4.363, 7.241], [4.306, 1.669, 3.098], [5.894, 3.815, 9.694], [5.861, 8.576, 0.805], [5.051, 1.415, 11.275], [6.021, 6.808, 9.526], [10.998, 8.464, 6.813], [1.56, 6.139, 5.783], [6.957, 2.38, 4.253], [8.35, 9.765, 10.848], [7.727, 7.241, 2.782], [0.273, 3.38, 4.973], [6.898, 4.47, 2.141], [4.32, 5.458, 5.799], [4.511, 9.189, 8.587], [2.095, 10.412, 7.525], [10.991, 9.988, 4.262], [8.618, 3.493, 11.152], [9.987, 0.871, 0.292], [6.773, 0.029, 9.132], [10.772, 7.8, 2.224], [1.213, 5.512, 2.997], [8.459, 7.155, 7.693], [10.701, 8.081, 10.595], [3.533, 10.125, 11.263], [0.942, 10.631, 10.288], [9.751, 1.241, 3.333]]}}, "structure_relaxed_by_dft": {"cubic_cell_side_angstrom": 11.285, "positions_angstrom": {"Ba": [[2.397, 3.353, 8.012], [7.46, 10.541, 5.503]], "O": [[5.785, 7.335, 11.028], [1.927, 10.205, 0.213], [7.527, 8.037, 6.701], [3.056, 6.352, 6.34], [5.554, 10.396, 8.525], [1.454, 2.237, 5.375], [11.18, 8.332, 0.779], [0.159, 8.811, 3.256], [5.918, 3.042, 8.246], [10.184, 1.421, 1.779], [5.606, 1.48, 4.042], [9.082, 1.977, 10.769], [3.725, 9.136, 9.973], [9.784, 8.064, 7.863], [2.587, 5.28, 2.119], [7.736, 5.816, 2.03], [8.07, 10.388, 9.361], [10.205, 3.763, 5.876], [9.856, 4.472, 10.951], [4.213, 3.987, 6.387], [4.874, 2.919, 10.642], [0.909, 10.927, 4.57], [1.807, 11.105, 8.952], [5.306, 5.31, 9.473], [3.923, 0.329, 10.823], [6.861, 9.631, 0.181], [4.443, 9.377, 1.086], [1.25, 4.33, 10.139], [0.475, 7.096, 6.484], [11.025, 6.608, 10.015], [2.513, 0.267, 6.455], [7.253, 0.908, 7.833], [1.555, 6.495, 4.198], [5.678, 6.27, 6.113], [1.177, 4.57, 5.945], [0.741, 9.591, 7.189], [6.464, 8.088, 2.211], [3.713, 3.139, 3.049], [9.18, 10.753, 0.444], [9.067, 8.323, 10.642], [3.348, 9.375, 7.466], [7.777, 3.423, 1.256], [10.236, 9.194, 5.521], [7.485, 7.039, 4.352], [0.087, 9.318, 9.785], [7.382, 3.96, 10.161], [7.11, 2.426, 5.833], [5.313, 4.759, 1.761], [9.753, 10.914, 3.702], [7.554, 6.792, 9.025], [4.937, 1.368, 1.589], [8.126, 1.505, 3.591], [4.295, 5.48, 4.114], [11.279, 6.268, 2.218], [9.146, 7.921, 2.474], [5.746, 8.913, 5.129], [10.63, 2.098, 4.246], [3.129, 0.76, 3.79], [10.681, 4.556, 8.406], [5.225, 7.742, 8.454], [8.543, 3.25, 7.806], [6.38, 0.884, 10.433], [8.828, 5.749, 6.971], [6.852, 3.855, 3.634], [0.027, 0.573, 10.741], [0.595, 4.109, 3.518]], "Si": [[7.195, 2.491, 7.426], [1.998, 0.768, 4.982], [11.112, 4.954, 9.955], [3.981, 4.706, 2.746], [6.446, 7.556, 5.524], [9.607, 4.348, 7.236], [4.299, 1.657, 3.09], [5.866, 3.811, 9.674], [5.837, 8.556, 0.814], [5.043, 1.403, 11.248], [5.993, 6.787, 9.508], [10.964, 8.446, 6.801], [1.563, 6.127, 5.766], [6.937, 2.385, 4.247], [8.331, 9.734, 10.826], [7.716, 7.233, 2.786], [0.27, 3.37, 4.958], [6.884, 4.466, 2.129], [4.323, 5.423, 5.77], [4.491, 9.156, 8.562], [2.093, 10.389, 7.502], [10.956, 9.963, 4.252], [8.595, 3.491, 11.117], [9.954, 0.877, 0.283], [6.763, 0.019, 9.105], [10.748, 7.791, 2.214], [1.202, 5.496, 2.973], [8.431, 7.137, 7.689], [10.679, 8.061, 10.564], [3.513, 10.093, 11.242], [0.939, 10.613, 10.261], [9.721, 1.241, 3.315]]}}, "run_times": ["melt and quench on the learned potential PET-MAD-S 1.6 (with VASP's single points, to correct its pressure), 6 runs (100 to 101 atoms): 7,612 to 9,071 s each on 4 vCPUs (AMD EPYC).", "r²SCAN+rVV10 relaxation in VASP, 6 runs (100 to 101 atoms): 300 to 1,019 s each on 16 vCPUs (AMD EPYC, Intel Xeon).", "r²SCAN response to a field in VASP, 4 runs (100 to 101 atoms): 757 to 1,779 s each on 16 vCPUs (AMD EPYC, Intel Xeon).", "r²SCAN response to a field in VASP (again, by damped steps, as the Born charges had missed their sum rule), 3 runs (100 atoms): 963 to 2,771 s each on 16 vCPUs (AMD EPYC, Intel Xeon).", "r²SCAN+rVV10 force constants in VASP, 4 runs (100 to 101 atoms): 391 to 800 s each on 16 vCPUs (AMD EPYC, Intel Xeon).", "r²SCAN+rVV10 elastic constants in VASP, 6 runs (100 to 101 atoms): 617 to 1,692 s each on 16 vCPUs (AMD EPYC, Intel Xeon).", "HSE06 levels in VASP, 4 runs (100 to 101 atoms): 147 to 265 s each on 16 vCPUs (AMD EPYC).", "r²SCAN optical spectrum in VASP, 4 runs (100 to 101 atoms): 500 to 1,384 s each on 16 vCPUs (AMD EPYC, Intel Xeon)."]}